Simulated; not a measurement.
{"formula": "TlPbSCl", "space_group": "P3m1", "property": "relaxed structure and formation energy", "method": {"name": "r²SCAN+rVV10", "program": "dft"}, "notes": ["A learned potential took the relaxation's first steps, and DFT finished it. No distortion of lower symmetry was looked for, except any that an order of spins or orbitals brings, so the crystal may be unstable against one.", "The values with spin–orbit coupling rest on a further run, with no atom moved. All the others leave it out. In our tests on four compounds of Pb, formation energies lay 0.12 eV per atom below measured enthalpies on average without the coupling, and 0.03 below with it.", "The hull is built from a list of measured and predicted phases of these elements, in the same method. Most of those were relaxed by a learned potential and then loosely by DFT, which in a few left the potential's cell as it was.", "Without spin–orbit coupling, which lowers free atoms of Tl, Pb, Bi and Po, the cohesive energy is too high.", "Our list of phases has no other structure of this formula, so none was compared.", "Without spin–orbit coupling, the gap in r²SCAN+rVV10 of a compound of Pb, Bi or Po can be far wider than the real one, as it is in PbTe and Bi₂Te₃.", "With spin–orbit coupling a gap in r²SCAN+rVV10 is usually too narrow, so it needn't be nearer the real one than the gap without."], "structure": {"cell": {"a": 4.117, "c": 7.92}, "sites": [["Tl", "1a", 0, 0, 0], ["Pb", "1a", 0, 0, 0.4678], ["S", "1b", "1/3", "2/3", 0.2747], ["Cl", "1c", "2/3", "1/3", 0.7299]], "relaxed_in": "r²SCAN+rVV10", "before_relaxation": {"source": "a calculated one from the Alexandria database", "space_group": "P3m1", "cell": {"a": 4.211, "c": 7.96}, "sites": [["Tl", "1a", 0, 0, 0], ["Pb", "1a", 0, 0, 0.4666], ["S", "1b", "1/3", "2/3", 0.2771], ["Cl", "1c", "2/3", "1/3", 0.7292]]}}, "values": {"formation_energy_eV_per_atom": -0.877, "energy_above_hull_meV_per_atom": 65, "cohesive_energy_eV_per_atom": 3.34, "band_gap_eV": 1.14, "gap_is_direct": false, "least_direct_gap_eV": 1.39, "density_g_per_cm3": 6.84, "volume_Å3_per_atom": 29.07, "magnetic_order": "none", "formation_energy_with_spin_orbit_eV_per_atom": -0.779, "band_gap_with_spin_orbit_eV": 0.91, "least_direct_gap_with_spin_orbit_eV": 1.09, "dimensions_of_bonding": 3, "is_polar": true, "nearest_neighbours_Å": {"Pb–S": 2.83, "Pb–Cl": 3.16, "Tl–Cl": 3.2}, "neighbours": {"Tl": "3 Cl at 3.20 Å and 3 S at 3.22 Å [TlCl₃S₃ octahedron, angles 79 to 100°]", "Pb": "3 S at 2.83 Å and 3 Cl at 3.16 Å", "S": "3 Pb at 2.83 Å and 3 Tl at 3.22 Å", "Cl": "3 Pb at 3.16 Å and 3 Tl at 3.20 Å"}, "shortest_distances_of_other_pairs_Å": {"Tl–Pb": 3.7}, "lowest_mixture_of_other_formulas": [{"formula": "TlCl", "space_group": "Pm-3m", "share_of_atoms": 0.5, "formation_energy_eV_per_atom": -1.214, "structure_is_from": "the Materials Project"}, {"formula": "PbS", "space_group": "Fm-3m", "share_of_atoms": 0.5, "formation_energy_eV_per_atom": -0.671, "structure_is_from": "the Materials Project"}], "energy_above_that_mixture_meV_per_atom": 65}, "notes_on_the_results": {"notes": ["Through its 3 S and 3 Cl, Tl shares faces with 2 Pb, edges with 6 Tl, and corners with 12 Pb. Through its 3 S and 3 Cl, Pb shares faces with 2 Tl, edges with 6 Pb, and corners with 12 Tl.", "The formation energy is relative to hcp Tl, fcc Pb, orthorhombic S₈ and Cl₂ molecules.", "No moments survive from a start with parallel spins.", "The band gap is indirect, from Γ to M. The least direct gap lies at Γ."], "on_the_method": {"known_error": "On compounds with a large volume per atom in our tests, it missed measured formation enthalpies by 0.06 eV per atom and volumes by 1.7% on average. Its competing phases and elements may have used any of our builds. Put on one zero, their energies agreed within 0.13 meV per atom in nine of ten, but about one magnetic run in fifty ended in another state."}}, "run_times": {"relaxation_and_ground_state": ["The learned potential PET-MAD, first guess at the structure, which DFT may not use (4 atoms): 17 s on 4 vCPUs (AMD EPYC).", "r²SCAN+rVV10 single point, 2 runs (4 atoms): 6 s (75 k-points) and 8 s (108 k-points, spin-polarised) on 4 vCPUs (Intel Xeon).", "r²SCAN+rVV10 relaxation, 2 runs (4 atoms): 10 s (108 k-points, 7 steps) and 18 s (405 k-points, 3 steps) on 4 vCPUs (Intel Xeon).", "r²SCAN+rVV10 single point with band energies, 2 runs (4 atoms, 108 k-points): 7 s (bands at 70 k-points) and 8 s (bands at 8 k-points) on 4 vCPUs (Intel Xeon).", "r²SCAN+rVV10+SOC single point with band energies (4 atoms, 75 k-points, bands at 9 k-points): 7 s on 4 vCPUs (Intel Xeon).", "r²SCAN+rVV10+SOC single point with band energies (4 atoms, 75 k-points, with a search for the band edges over many further k-points): 4 s on 16 vCPUs (Intel Xeon).", "Together these used 6.5 vCPU-minutes."]}}